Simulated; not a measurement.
{"reaction": "BiHCl2 → BiCl2 + H", "what": "Loss of H from dichlorohydridobismuth as a radical, in the gas", "about": "Each species is calculated as one uncharged molecule in vacuum, in its lowest form found, whatever its form in a real solid, liquid or vapour. Molecules are chosen to fill series, and some have never been made.", "series": ["Loss of H from MHCl2 as a radical, in the gas", "Loss of X from BiCl2X as a radical, in the gas", "Loss of H from BiHZ2 as a radical, in the gas"], "method": {"program": "The DFT code, in Gaussian basis sets, with all electrons and scalar relativity (X2C).", "structures": "Shapes, conformers and spins were searched with the learned potential OrbMol-v2. The lowest few of each spin were then relaxed in PBE0-D3(BJ), which also gave the harmonic vibrations. That used x2c-TZVPPall on C and H, and the energies' basis on other atoms.", "energies": "Single points on those structures, each with a search for lower electronic states, in x2c-TZVPPall (quadruple zeta from K on) with added diffuse functions, and with no counterpoise correction. Open shells are unrestricted, and so is a singlet where that lowers it. Each species has the spin that is lowest in ωB97M-V, which is the main method. ωB97M(2) is a double hybrid.", "CCSD(T)": "On restricted Hartree–Fock orbitals, in x2c-TZVPPall, plus MP2's change on going to x2c-QZVPPall with added diffuse functions. Hf to Hg instead have cc-pwCVTZ-PP and cc-pwCVQZ-PP, with core potentials. The valence is correlated, with any shells just under it, and the rest is frozen. It isn't extrapolated to a complete basis.", "thermal_terms": "An ideal gas at 1 bar, of rigid rotors with PBE0-D3(BJ)'s unscaled harmonic vibrations. The entropy of modes under about 100 cm⁻¹ is damped by Grimme's formula. Only one conformer counts, so entropies and free energies of floppy molecules are rough. All the methods share these terms, and the spin–orbit shift.", "charges_and_bond_orders": "Intrinsic charges and spin populations come from the DFT code's own form of intrinsic atomic orbitals, and bond orders are Wiberg–Mayer indices in similar orbitals.", "spin_orbit_coupling": "Its shift is that of self-consistent two-component PBE0, in a triple-zeta basis with spin–orbit core potentials on heavy atoms. A light degenerate radical has its first-order lowering instead, and a free F, Cl or Br atom has its hydride's shift plus that lowering (an atom's from the DFT code's built-in PBE atom)."}, "check_against_measurements": "This reaction counts as unchecked, as the check had too few cases like it. On 36 measured main-group bond enthalpies (nearly all to H, halogens or alkyls, and none of them to Ga or In), ωB97M-V is off by a mean of 10 kJ/mol (3.1%), and passes the marks that were set beforehand.", "check_of_the_search": "Of 139 random reactions that were searched again, with 2.5 times the effort and other random starts, 0 of 263 species and 2 of 32 saddles came out over 4 kJ/mol lower. The largest fall in a barrier was 41 kJ/mol (13%). The reaction enthalpies moved by a mean of 0.1 kJ/mol (0.04%). That leaves out 1 whose repeat hadn't ended.", "products_less_reactants": {"enthalpy_at_298_K_kJ_per_mol": {"ωB97M-V": 220.0, "PBE0-D3(BJ)": 215.4, "r²SCAN-D4": 217.6, "ωB97M(2)": 222.1, "CCSD(T)": 224.7}, "agreement": "The 5 values agree on its sign. They span 9 kJ/mol, or 4% of ωB97M-V's.", "its_parts_kJ_per_mol": {"ωB97M-V electronic energy": 247.5, "spin–orbit shift": -15.2, "PBE0-D3(BJ) zero-point energy": -17.6, "heating to 298 K": 5.2}, "PBE0-D3(BJ)_entropy_at_298_K_J_per_mol_K": 110, "ωB97M-V_Gibbs_energy_at_1_bar_kJ_per_mol": {"298 K": 187, "500 K": 164, "700 K": 141}, "D3(BJ)_dispersion's_part_of_PBE0's_value_kJ_per_mol": 1.9}, "the_broken_bond_in_PBE0-D3(BJ)": {"ligand": "H", "distances_Å": {"Bi–H": 1.797}, "bond_order": 0.94, "relaxed_force_constant_N_per_m": 192, "ligand's_intrinsic_charge_e": -0.1, "ligand's_Bader_charge_e": -0.28, "electronic_energy_to_part_the_unrelaxed_fragments_kJ_per_mol": 242, "their_relaxation_afterwards_kJ_per_mol": {"the rest": 0, "the ligand": 0}}, "ceilings_on_the_rate": {"method": "A rough ceiling, as no path was searched: the equilibrium constant, times the rate at which the two products would rejoin if every collision of hard spheres 5 Å across did so, and at most kT/h. A barrier to rejoining, a change of spin or the need to line up makes the real rate lower, perhaps by powers of ten. It's the forward rate alone, in the high-pressure limit, so a small molecule at a reactor's pressure can be far slower, and a surface far faster. The rates aren't checked against measurements, and an error of 10 kJ/mol changes one 8-fold at 300 °C. The methods share their entropies, whose error can be tenfold too, and isn't in the spread.", "200 °C": {"log10_of_the_rate_per_s": {"ωB97M-V": -7.9, "PBE0-D3(BJ)": -7.4, "r²SCAN-D4": -7.7, "ωB97M(2)": -8.1, "CCSD(T)": -8.4}, "spread_across_methods_in_powers_of_ten": 1.0, "in_ωB97M-V": {"set_by": "the products' parting", "ΔH_kJ_per_mol": 222, "log10_of_the_prefactor_of_exp(−ΔH/RT)_per_s": 16.5}}, "300 °C": {"log10_of_the_rate_per_s": {"ωB97M-V": -3.7, "PBE0-D3(BJ)": -3.3, "r²SCAN-D4": -3.5, "ωB97M(2)": -3.9, "CCSD(T)": -4.1}, "spread_across_methods_in_powers_of_ten": 0.8, "in_ωB97M-V": {"set_by": "the products' parting", "ΔH_kJ_per_mol": 222, "log10_of_the_prefactor_of_exp(−ΔH/RT)_per_s": 16.6}}, "400 °C": {"log10_of_the_rate_per_s": {"ωB97M-V": -0.7, "PBE0-D3(BJ)": -0.4, "r²SCAN-D4": -0.5, "ωB97M(2)": -0.9, "CCSD(T)": -1.1}, "spread_across_methods_in_powers_of_ten": 0.7, "in_ωB97M-V": {"set_by": "the products' parting", "ΔH_kJ_per_mol": 222, "log10_of_the_prefactor_of_exp(−ΔH/RT)_per_s": 16.6}}}, "species": [{"species": "BiHCl2", "name": "dichlorohydridobismuth", "formula": "HBiCl2", "spin": "singlet", "starts_relaxed": {"by the learned potential": 16, "by DFT, until clearly higher": 3}, "in_PBE0-D3(BJ)": {"bonds_to_the_centre": [{"ligand": "H", "count": 1, "distances_Å": {"Bi–H": 1.797}, "bond_order": 0.94, "relaxed_force_constant_N_per_m": 192, "ligand's_intrinsic_charge_e": -0.1}, {"ligand": "Cl", "count": 2, "distances_Å": {"Bi–Cl": 2.434}, "bond_order": 0.84, "relaxed_force_constant_N_per_m": 198, "ligand's_intrinsic_charge_e": -0.4}], "angles_degrees": {"Cl–Bi–Cl": [99], "Cl–Bi–H": [93]}, "centre's_charge_e": {"intrinsic": 0.9, "Bader": 1.35}, "dipole_moment_D": 3.74, "highest_filled_level_eV": -8.14, "orbital_gap_eV": 5.96, "zero_point_energy_kJ_per_mol": 22.2, "entropy_at_298_K_J_per_mol_K": 323, "strongest_harmonic_infrared_bands_[cm⁻¹,km/mol]": [[325, 69], [342, 27], [558, 12], [574, 12], [1810, 199]], "atoms_Å": "Bi 0.000 0.000 0.000; H 1.631 0.744 0.121; Cl -0.611 1.370 -1.917; Cl 0.849 -1.950 -1.184"}}, {"species": "BiCl2", "name": "bismuth dichloride", "formula": "BiCl2", "spin": "doublet", "⟨S²⟩_in_ωB97M-V": 0.753, "starts_relaxed": {"by the learned potential": 8, "by DFT, until clearly higher": 3}, "in_PBE0-D3(BJ)": {"bonds_to_the_centre": [{"ligand": "Cl", "count": 2, "distances_Å": {"Bi–Cl": 2.427}, "bond_order": 0.91, "relaxed_force_constant_N_per_m": 201, "ligand's_intrinsic_charge_e": -0.38}], "angles_degrees": {"Cl–Bi–Cl": [99]}, "centre's_charge_e": {"intrinsic": 0.76, "Bader": 1.06}, "centre's_intrinsic_spin_population": 0.92, "dipole_moment_D": 3.56, "highest_filled_level_eV": -6.25, "orbital_gap_eV": 2.89, "zero_point_energy_kJ_per_mol": 4.7, "entropy_at_298_K_J_per_mol_K": 319, "strongest_harmonic_infrared_bands_[cm⁻¹,km/mol]": [[106, 2], [327, 71], [347, 27]], "atoms_Å": "Bi 0.000 0.000 0.000; Cl 1.203 -1.969 0.754; Cl -2.207 -0.580 0.827"}}, {"species": "H", "name": "hydrogen atom", "formula": "H", "smiles": "[H]", "spin": "doublet", "⟨S²⟩_in_ωB97M-V": 0.75}], "run_times": ["search over shapes, conformers and spins, with the learned potential OrbMol-v2, 2 runs (3 to 4 atoms): 9 to 21 s each on 4 vCPUs (AMD EPYC).", "PBE0-D3(BJ) relaxations and vibrations, in the DFT code, 3 runs (1 to 4 atoms): 4 to 240 s each on 4 vCPUs (AMD EPYC, Intel Xeon).", "single points in four functionals, with PBE0's charges and bond orders, in the DFT code, 3 runs (1 to 4 atoms): 7 to 70 s each on 4 vCPUs (AMD EPYC, Intel Xeon).", "PBE0 single points without and with spin–orbit coupling, in the DFT code, 3 runs (1 to 4 atoms): 3 to 20 s each on 4 vCPUs (AMD EPYC).", "CCSD(T) in a triple-zeta basis, and MP2 in a quadruple-zeta one, in the DFT code, 2 runs (3 to 4 atoms): 14 to 29 s each on 8 vCPUs (AMD EPYC).", "CCSD(T) in a triple-zeta basis, and MP2 in a quadruple-zeta one, in the DFT code (1 atoms): 2 s on 4 vCPUs (AMD EPYC).", "PBE0-D3(BJ) single points of the two unrelaxed fragments, in the DFT code (3 atoms): 10 s on 4 vCPUs (AMD EPYC)."]}